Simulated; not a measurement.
{"formula": "CuNiTe3", "space_group": "Cmc2_1", "property": "relaxed structure and formation energy", "method": {"name": "r²SCAN", "program": "dft", "known_error": "On magnetic metals in our tests, it missed measured formation enthalpies by 0.08 eV per atom and volumes by 2% on average. Its competing phases and elements may have used any of our builds. Put on one zero, their energies agreed within 0.13 meV per atom in nine of ten, but about one magnetic run in fifty ended in another state."}, "notes": ["A learned potential took the relaxation's first steps, and DFT finished it. No distortion of lower symmetry was looked for, except any that an order of spins or orbitals brings, so the crystal may be unstable against one.", "The values with spin–orbit coupling rest on a further run, with no atom moved and the spins started along c. All the others leave it out.", "The hull is built from a list of measured and predicted phases of these elements, in the same method. Most of those were relaxed by a learned potential and then loosely by DFT, which in a few left the potential's cell as it was.", "In our tests the cohesive energies of 22 transition metals missed by 0.4 eV per atom on average, and a compound carries its elements' errors in proportion.", "The states at the Fermi level are averaged over about 0.1 eV.", "A label such as Te1 counts that element's sites, in the structure's order.", "The formation energy is relative to fcc Cu, ferromagnetic fcc Ni and trigonal Te.", "Our list of phases has no other structure of this formula, so none was compared."], "caution": "Some of these results are doubtful; see the notes after them.", "structure": {"cell": {"a": 3.972, "b": 20.636, "c": 5.431}, "sites": [["Cu", "4a", 0, 0.0152, 0], ["Ni", "4a", 0, 0.3264, 0.0134], ["Te", "4a", 0, 0.131, 0.7851], ["Te", "4a", 0, 0.2123, 0.226], ["Te", "4a", 0, 0.4428, 0.8081]], "relaxed_in": "r²SCAN", "before_relaxation": {"source": "a calculated one from the Alexandria database", "space_group": "Cmc2_1", "cell": {"a": 4.007, "b": 20.68, "c": 5.388}, "sites": [["Cu", "4a", 0, 0.0125, 0], ["Ni", "4a", 0, 0.3261, 0.0177], ["Te", "4a", 0, 0.1295, 0.7823], ["Te", "4a", 0, 0.2133, 0.2365], ["Te", "4a", 0, 0.4411, 0.801]]}}, "values": {"formation_energy_eV_per_atom": -0.102, "energy_above_hull_meV_per_atom": 69, "cohesive_energy_eV_per_atom": 3.17, "band_gap_eV": 0.0, "states_at_fermi_level_per_eV_per_atom": 0.48, "unenhanced_sommerfeld_coefficient_mJ_per_K2_per_mol_of_atoms": 1.13, "density_g_per_cm3": 7.54, "volume_Å3_per_atom": 22.26, "magnetic_order": "antiferromagnetic", "kind_of_order_is_decided_in_this_method": true, "net_moment_μB_per_formula_unit": 0.0, "formation_energy_with_spin_orbit_eV_per_atom": -0.099, "band_gap_with_spin_orbit_eV": 0.0, "states_at_fermi_level_with_spin_orbit_per_eV_per_atom": 0.48, "dimensions_of_bonding": 3, "is_polar": true, "nearest_neighbours_Å": {"Ni–Te": 2.62, "Cu–Te": 2.66}, "neighbours": {"Cu": "6 Te (5 at 2.66 to 2.74 and 1 at 3.39 Å) and 2 Cu at 2.79 Å [CuTe₆ octahedron, uneven bonds, angles 72 to 109°]", "Ni": "6 Te (1 at 2.62, 2 at 2.63 and 3 at 2.65 Å) [NiTe₆ octahedron, angles 82 to 98°]", "Te1": "2 Ni at 2.63 Å, 2 Cu at 2.66 and 3.39 Å and 1 Te at 2.92 Å", "Te2": "3 Ni (1 at 2.62 and 2 at 2.65 Å) and 1 Te at 2.92 Å", "Te3": "1 Ni at 2.65 Å and 4 Cu (2 at 2.69 and 2 at 2.74 Å)"}, "shortest_distances_of_other_pairs_Å": {"Ni–Ni": 3.97}, "lowest_mixture_of_other_formulas": [{"formula": "NiTe2", "space_group": "P-3m1", "share_of_atoms": 0.6, "formation_energy_eV_per_atom": -0.225, "structure_is_from": "the Materials Project"}, {"formula": "CuTe", "space_group": "C2/m", "share_of_atoms": 0.4, "formation_energy_eV_per_atom": -0.091, "structure_is_from": "our own calculations"}], "energy_above_that_mixture_meV_per_atom": 69}, "notes_on_the_results": {"notes": ["Through its 6 Te, Cu shares faces with 2 Cu, edges with 2 Cu and 2 Ni, and corners with 4 Cu (Cu–Te–Cu 127°) and 4 Ni. Through its 6 Te, Ni shares edges with 2 Cu and 2 Ni, and corners with 4 Cu and 4 Ni (Ni–Te–Ni 122°).", "The CuTe in the mixture lies 12 meV per atom below a measured form, which is in space group Pmmn (COD 1526237).", "Only some starts reach its moments, and DFT often gives such a metal moments that the real one lacks, so this one's may not be real.", "In its magnetic order, a distortion shifts atoms by up to 0.02 Å, which is averaged out in the structure that is given."]}, "run_times": {"relaxation_and_ground_state": ["The learned potential PET-OMat, first guess at the structure, which DFT may not use (10 atoms): 11 s on 4 vCPUs (AMD EPYC).", "r²SCAN single point, 9 runs (10 atoms): from 20 s (160 k-points, light settings) to 62 s (189 k-points, spin-polarised, light settings) on 4 vCPUs (Intel Xeon), summing to 6.4 min.", "r²SCAN single point, 7 runs (spin-polarised): from 22 s (10 atoms, 189 k-points, light settings) to 60 s (20 atoms, 200 k-points) on 16 vCPUs (AMD EPYC), summing to 4.4 min.", "r²SCAN relaxation, 7 runs (spin-polarised): from 28 s (10 atoms, 200 k-points, 6 steps) to 4.2 min (20 atoms, 96 k-points, 6 steps) on 16 vCPUs, summing to 9.3 min.", "r²SCAN single point (20 atoms, 80 k-points, spin-polarised, light settings): 7.1 min on 16 vCPUs (AMD EPYC).", "r²SCAN single point with band energies (20 atoms, 200 k-points, bands at 164 k-points, spin-polarised): 1.9 min on 16 vCPUs (AMD EPYC).", "r²SCAN single point with density of states (20 atoms, 50 k-points, 400-point k-mesh for the density of states, spin-polarised): 64 s on 16 vCPUs (AMD EPYC).", "r²SCAN+SOC single point with density of states (20 atoms, 50 k-points, 400-point k-mesh for the density of states): 2.7 min on 16 vCPUs (AMD EPYC).", "Together these used 7.5 vCPU-hours."]}}